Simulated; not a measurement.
{"formula": "Ta12WO33", "space_group": "C2", "property": "band gap under pressure", "method": {"name": "r²SCAN, from cells of slightly less and more volume with the shape and atoms relaxed, at 0 K", "program": "dft", "known_error": "In our tests of r²SCAN on nine mostly stiff crystals without moments, the gap's dE/d ln V was on average 1.0 eV from the measured one and its dE/dP 7 meV per GPa, though a soft crystal's error per GPa can be many times that."}, "notes": ["The slopes leave out spin–orbit coupling, which can change them.", "The remaining notes are on the crystal's structure and ground state.", "The gap in r²SCAN is typically 20 to 30% too narrow, by our tests."], "structure": {"cell": {"a": 22.39, "b": 3.821, "c": 17.808, "beta": 123.43}, "sites": [["Ta", "4c", 0.0348, -0.001, 0.2861], ["Ta", "4c", 0.0831, 0.0014, 0.6192], ["Ta", "4c", 0.1306, 0.4962, 0.2325], ["Ta", "4c", 0.1339, 0.0076, 0.9549], ["Ta", "4c", 0.2015, 1, 0.5261], ["Ta", "4c", 0.2473, 0.5043, 0.1374], ["W", "2a", 0, 0.7537, 0], ["O", "2b", 0, 0.0017, 0.5], ["O", "4c", 0.0242, 1, 0.6737], ["O", "4c", 0.0341, 0.4984, 0.0986], ["O", "4c", 0.0492, 0.0017, 0.8442], ["O", "4c", 0.0504, 0.4991, 0.2696], ["O", "4c", 0.0721, 0.0049, 0.0132], ["O", "4c", 0.0899, 0.5013, 0.631], ["O", "4c", 0.1058, 0.9982, 0.2309], ["O", "4c", 0.1224, -0.0005, 0.4029], ["O", "4c", 0.1473, 1.0006, 0.5739], ["O", "4c", 0.1493, 0.5053, 0.9905], ["O", "4c", 0.1751, 0.0027, 0.7498], ["O", "4c", 0.1788, 0.5026, 0.1752], ["O", "4c", 0.197, 0.0043, 0.9183], ["O", "4c", 0.2075, 0.4991, 0.3493], ["O", "4c", 0.2218, 0.4998, 0.5188], ["O", "4c", 0.2233, 0.0045, 0.1014]], "relaxed_in": "r²SCAN", "starting_structure": "a guess, made by putting other elements into another crystal's structure, and relaxing or resizing it with learned potentials"}, "values": {"gap_slope_with_pressure_meV_per_GPa": -5.8, "gap_slope_with_log_volume_eV": 1.1, "least_direct_gap_slope_with_log_volume_eV": -1.11, "hydrostatic_bulk_modulus_GPa": 190}, "ground_state": {"method": "r²SCAN", "program": "dft", "energy_above_hull_meV_per_atom": 0, "band_gap_eV": 2.81, "band_gap_with_spin_orbit_eV": 2.79, "magnetic_order": "none"}, "notes_on_the_results": {"notes": ["With 2% less and more volume (steps of 0.02 in ln V), and the shape and atoms relaxed, the pressure changes by +3.93 and −3.66 GPa, which is a bulk modulus of 190 GPa. Each 1% of volume changes a by 0.36%, b by 0.27% and c by 0.37%, and the angles too.", "The r²SCAN gap changes by −18 meV when squeezed and by +26 meV when stretched, so dE/d ln V is 1.10 eV and dE/dP is −5.8 meV per GPa.", "The least direct gap changes by +23 meV when squeezed and by −21 meV when stretched, so its dE/d ln V is −1.11 eV and its dE/dP is 5.8 meV per GPa."]}, "run_times": {"this_property": ["r²SCAN relaxation in a fixed cell, 7 runs (46 atoms, 80 k-points): from 90 s (3 steps) to 3.6 min (8 steps) on 16 vCPUs (AMD EPYC), summing to 21 min.", "r²SCAN single point with band energies, 3 runs (46 atoms, 24 k-points, bands at 33 k-points): 29 to 41 s each on 16 vCPUs (AMD EPYC), summing to 1.8 min.", "Together these used 6.0 vCPU-hours."]}}